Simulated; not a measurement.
{"formula": "La2PtAu3Zn4", "space_group": "P-4m2", "property": "Mössbauer parameters", "of": {"nucleus": "197Au"}, "method": {"name": "r²SCAN", "program": "dft", "known_error": "Those of linear gold(I) were 11 to 38% too small, and those of square-planar gold(III) up to 1.9 mm/s off, most of all where the measured one is near zero."}, "notes": ["Spin–orbit coupling is left out, which can move the gradients at and beside Pt and Au. In our tests it moved some heavy elements' by next to nothing, and Bi's in Bi₂Se₃ by over half.", "The line was fitted to shifts from −1.47 to +2.45 mm/s, so one outside that range may be further off."], "caution": "Some of these results are doubtful; see the notes after them.", "structure": {"cell": {"a": 4.535, "c": 9.922}, "sites": [["La", "2g", 0, 0.5, 0.2406], ["Pt", "1a", 0, 0, 0], ["Au", "1b", 0.5, 0.5, 0], ["Au", "2g", 0, 0.5, 0.6272], ["Zn", "1c", 0.5, 0.5, 0.5], ["Zn", "1d", 0, 0, 0.5], ["Zn", "2g", 0, 0.5, 0.8805]], "relaxed_in": "r²SCAN", "starting_structure": "a calculated one from the Alexandria database"}, "values": {"sites": {"Au1": {"isomer_shift_mm_per_s": null, "quadrupole_splitting_mm_per_s": 1.95, "Vzz_1e21_V_per_m2": 18.4, "asymmetry": 0, "Vzz_axis": "along c"}, "Au2": {"isomer_shift_mm_per_s": null, "quadrupole_splitting_mm_per_s": -0.15, "Vzz_1e21_V_per_m2": -1.4, "asymmetry": 0.0, "Vzz_axis": "along c (towards a neighbouring Zn)"}}}, "ground_state": {"method": "r²SCAN", "program": "dft", "energy_above_hull_meV_per_atom": 43, "magnetic_order": "none"}, "notes_on_the_results": {"notes": ["The parameters are for atoms at rest. Velocities are for the γ ray of 77.3 keV. The splitting has the sign of eQVzz, for the ground level's tabulated quadrupole moment Q of +547 mb (Stone, IAEA, INDC(NDS)-0833, 2021). A site's number counts its element's sites in the structure's order.", "At Au1 the isomer shift comes out as +4.55 mm/s.", "At Au2 the isomer shift comes out as +4.87 mm/s.", "At Au2, a coarser mesh of k-points changes the quadrupole splitting by 0.02 mm/s.", "By Löwdin's projections in the DFT code, Au1's d orbitals hold 9.70 electrons, and dxy + dx²−y² − (dxz + dyz)/2 − dz² is +0.02, with z along the axis of Vzz; Au2's d orbitals hold 9.72 electrons, and dxy + dx²−y² − (dxz + dyz)/2 − dz² is −0.02, with z along the axis of Vzz. These counts move charge from anions to cations, so they compare only between sites with like neighbours, and to about 0.03 electron. A positive imbalance makes Vzz more positive, but uneven p orbitals, which aren't counted, often outweigh it.", "The isomer shift is against a source in Pt, from the density at the nucleus by a straight line that is fitted to the measured shifts of 12 sites. It misses those by nearly a fifth of their range, so the shift isn't given as a value."]}, "run_times": {"this_property": ["r²SCAN single point with electric field gradients (10 atoms, 1,960 k-points): 5.7 min on 4 vCPUs (Intel Xeon).", "r²SCAN single point with electric field gradients on a coarser k-mesh as a check (10 atoms, 968 k-points): 1.9 min on 4 vCPUs (Intel Xeon).", "r²SCAN single point (10 atoms, 432 k-points): 49 s on 4 vCPUs (AMD EPYC).", "Together these used 33 vCPU-minutes."]}}